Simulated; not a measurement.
{"formula": "NiPdGa", "space_group": "Pnma", "property": "orbital make-up of the electronic states", "method": {"name": "r²SCAN, with Löwdin's projections of the states", "program": "our DFT code", "known_error": "In our tests on 61 crystals, our DFT code and VASP agreed within 0.05 eV on a centre and 1 point on a share nine times in ten, but another choice of orbitals often changes a share by 10 to 60% of itself, and typically moves a centre by 0.1 eV, or by 0.3 for an early metal's d and 0.7 for a metal's p."}, "notes": ["Our DFT code projects the states on free atoms' orbitals, made orthogonal by Löwdin's method, and our own script averages over energy, so counts and shares are approximate.", "A shell's centre is the mean energy of the middle 80% of its filled states, over all its element's atoms, and its marks are the means around their 10% and 90% points. Its count includes its share of the bonds, so a formally empty shell has one too.", "Energies are from the Fermi level, and states are counted down to −12 eV, or −17 for Ga 4s and Ga 4p. A shell may have gaps between its marks, so its centre is a mean and needn't be a level. Weight in a distant band can pull a mark far out, and the centre too.", "Densities of states are of both spins, and are converged to about 5%, except beside narrow peaks and in dips. Those at the Fermi level are averaged over about 0.1 eV, so beside a steep edge they take in its tail.", "The rest of the states lies in shells that aren't named, such as most elements' outer s, or in no orbital, as between the atoms. Most metals' empty p shells aren't projected on, so their neighbours' counts and shares take in part of that weight."], "values": {"filled_shells": {"Ni 3d": {"electrons_per_atom": 8.9, "centre_eV": -1.53, "lower_mark_eV": -3.4, "upper_mark_eV": -0.7}, "Pd 4d": {"electrons_per_atom": 9.3, "centre_eV": -3.4, "lower_mark_eV": -5.2, "upper_mark_eV": -1.3}, "Ga 4s": {"electrons_per_atom": 1.2, "centre_eV": -7.18, "lower_mark_eV": -9.2, "upper_mark_eV": -2.2}, "Ga 4p": {"electrons_per_atom": 2.3, "centre_eV": -3.79, "lower_mark_eV": -6.8, "upper_mark_eV": -1.1}}, "states_at_the_fermi_level_per_eV_per_atom": 0.51, "mean_states_per_eV_per_atom_in_ranges_from_the_fermi_level": {"−1.5 to 0 eV": 1.44, "−0.3 to 0 eV": 0.56, "0 to 0.3 eV": 0.42, "0 to 1.5 eV": 0.3}, "shares_at_the_fermi_level_percent": {"Ni 3d": 48, "Ga 4p": 22, "Pd 4d": 19, "Ga 4s": 4, "the rest": 7}, "states_at_the_fermi_level_per_eV_per_atom_of_its_element": {"Ni 3d": 0.73, "Pd 4d": 0.28, "Ga 4s": 0.064, "Ga 4p": 0.33}}, "structure": {"cell": {"a": 5.482, "b": 3.866, "c": 7.427}, "sites": [["Ni", "4c", 0.1558, 0.25, 0.0635], ["Pd", "4c", 0.0482, 0.25, 0.7078], ["Ga", "4c", 0.2241, 0.25, 0.3891]], "relaxed_in": "r²SCAN", "starting_structure": "a calculated one from the Open Quantum Materials Database"}, "ground_state": {"method": "r²SCAN", "program": "our DFT code", "energy_above_hull_meV_per_atom": 43, "magnetic_order": "none"}, "notes_on_the_results": {"notes": ["Within 1.5 eV of the Fermi level the density of states, per eV and atom and averaged over about 0.1 eV, is highest (2.89) at −1.15 eV. It stays above half of that from −1.83 to −0.78 eV, which reaches beyond those 1.5 eV. Within 1.5 eV of the Fermi level it is lowest (0.21) at +0.60 eV."]}, "run_times": {"this_property": ["Our DFT code, r²SCAN single point with density of states (12 atoms, 315 k-points, 1,836-point k-mesh for the density of states): 34 s on 16 vCPUs (AMD EPYC)."]}}